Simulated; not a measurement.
{"formula": "La4Si2O7Se3", "space_group": "I4_1/amd", "property": "point defect", "of": {"defect": "F on Se's site", "site": ["Se", "4a", 0, 0.75, 0.125]}, "method": {"name": "HSE06 supercell at one k-point, with the atoms held where r²SCAN left them after a search in PBEsol, and corrected for its size", "program": "VASP 6.6.1, with our DFT code for the band gap and the permittivities, and pydefect 0.10.1 for the correction"}, "notes": ["Charges from +1 to −1 were calculated, in a supercell of 64 atoms whose images lie 11.4 Å apart. There, at one mean-value k-point, away from Γ, VASP relaxed twelve defect structures with PBEsol, and then, with r²SCAN, the best at each charge that the defect held. A relaxation stops, often at its first step in the second functional, once it is predicted to gain under 4 meV more in the first or 8 meV in the second, and that gain is counted. One that runs out of steps may have up to 50 meV left. The size correction (after Kumagai and Oba) uses a static permittivity of 17.6 to 18.1 by axis. Of three sites it is on the one that is lowest at a charge of +1, by 0.53 and 0.70 eV in PBEsol. Its other charges were started only there, and on another site its levels may differ.", "Only the nearest neighbours are listed, so longer bonds may be left out.", "The remaining notes are on the crystal's structure and ground state.", "The gap in r²SCAN is typically 20 to 30% too narrow, by our tests."], "caution": "Some of these results are doubtful; see the notes after them.", "structure": {"origin_choice": 2, "cell": {"a": 12.307, "c": 14.75}, "sites": [["La", "16g", 0.1719, 0.4219, 0.875], ["La", "16h", 0, 0.0094, 0.3343], ["Si", "16h", 0, 0.1266, 0.0944], ["O", "8e", 0, 0.25, 0.1376], ["O", "16h", 0, 0.0274, 0.1698], ["O", "32i", 0.1155, 0.1098, 0.0421], ["Se", "4a", 0, 0.75, 0.125], ["Se", "4b", 0, 0.25, 0.375], ["Se", "16f", 0.3529, 0, 0]], "relaxed_in": "r²SCAN", "starting_structure": "a calculated one from the Materials Project"}, "values": {"host_band_gap_eV": 3.33, "stable_charges": [1, 0], "transition_levels": [{"charges": "+1/0", "above_valence_band_eV": 3.23, "below_conduction_band_eV": 0.1, "kind": "shallow donor"}]}, "ground_state": {"method": "r²SCAN", "program": "our DFT code", "energy_above_hull_meV_per_atom": 0, "magnetic_order": "none"}, "notes_on_the_results": {"notes": ["VASP then ran HSE06 on two of the defect's structures and on the perfect cell, with the atoms held. Those are the states that were stable in r²SCAN or might become so, and the hybrid hasn't tested any other charge. The valence-band top is the perfect cell's highest level, moved by r²SCAN's step from its k-point to the true top, and the gap of 3.3 eV is HSE06's by our DFT code.", "As the Fermi level rises through the gap, the defect's charge goes from +1 to 0. (+1/0) is shallow: no deeper state of its electron was found, and a hydrogen-like model with a calculated band mass of 2.3 free-electron masses binds it by roughly 0.096 eV. No negative state was found to be stable in the gap.", "Counting from the valence-band top, the study from r²SCAN's energies, in the same gap, has (+1/0) shallow, about 0.096 eV from the conduction-band bottom by a hydrogen-like model.", "At a charge of +1, it has 2 La at 2.50 Å, 11 O at 2.90 to 3.51 Å and 3 Si at 3.33 to 3.60 Å, where Se had 4 La at 2.99 Å, 12 O at 3.33 to 3.48 Å and 4 Si at 3.57 Å (of which 2 La are now 3.53 Å away, 1 Si is now 3.81 Å away and 1 O is now 4.03 Å away), and lies 0.6 Å off the site.", "In HSE06 some of the charge is in a band at a charge of 0, so that state is left out.", "Much of the conduction-band bottom lies on La, whose 4f levels r²SCAN misplaces, so the defect's levels are less sure than usual. At a charge of −1 the extra electrons spread widely from each of the search's usual starting structures that settled in PBEsol, whose conduction band lies too low. So four distorted starting structures were relaxed again at a k-point where that band lies 0.14 eV higher. None gave a settled structure with those electrons localised in the gap. A DX centre isn't ruled out.", "These further numbers aren't settled. A state at a charge of 0 isn't counted, since some of the charge is in a band. If it is counted, then by HSE06's own states, at +1 and 0, (+1/0) lies 0.16 eV below the conduction-band bottom. The energy of so spread an electron depends on the cell. At its one k-point, the perfect crystal's lowest empty level lies 0.10 eV above the conduction-band bottom, and the electron gains up to 0.12 eV by exchange with itself.", "A shallow level's depth isn't the hybrid's own, since the model takes its mass and permittivity from the study in r²SCAN. HSE06 often makes so wide a gap too narrow, by a few tenths of an eV or, in the widest, by over 2 eV, so levels may lie further from one edge or both than is given, and one just inside the true gap may be missed."], "on_the_method": {"known_error": "Twenty donors' levels were 0.13 eV from measured ones on average, but the eight deeper than 0.1 eV were 0.3 off and the worst 1.2."}}, "run_times": {"this_property": ["Our DFT code, r²SCAN single point (64 atoms, 2×2×2 k-mesh): 23 s on 4 vCPUs (AMD EPYC).", "Our DFT code, HSE06 single point with band energies (64 atoms, 2×2×2 k-mesh, bands at 1 k-point): 14 min on 32 vCPUs (AMD EPYC).", "Our DFT code, r²SCAN single point with band energies (64 atoms, 16 k-points, bands at 4 k-points): 23 s on 16 vCPUs (AMD EPYC).", "Our DFT code, r²SCAN DFPT Γ-point phonons, permittivity and Born charges with their ground state (64 atoms, 16 k-points, further k-points of its own for the field's response): 5.2 min on 16 vCPUs (AMD EPYC).", "pydefect, finite-size charge corrections, 14 runs: 2 to 3 s each on 4 vCPUs, summing to 33 s.", "Its runs, timed or not, include those on the perfect crystal, and the semilocal search for the defect's structures."]}}